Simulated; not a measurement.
{"formula": "Sr2Pt3In4", "space_group": "P-62m", "property": "surface energy and work function", "of": {"face": "(1 1 -2 0)", "terminations": ["half a plane of In, with 2 Sr at 0.16 Å beneath it as cut", "half a plane of In, with Sr2In at 1.22 Å beneath it as cut"]}, "method": {"name": "r²SCAN on a slab", "program": "dft", "known_error": "In our r²SCAN tests, work functions were 0.2 eV too low on average and up to 0.7 (37 faces of 16 crystals), and five elements' mean surface energies within 21% of measurement; compounds' are untested."}, "notes": ["The surface stress is rough: in our test on one face of a metal, it went from 0.8 to 1.9 N/m with the mesh and the thickness.", "The cut leaves half of one plane on each side, and a face that ends in a whole plane can have very different values.", "The cut breaks 18.1 Sr–In (3.41 to 3.74 Å), 7.8 Pt–In (2.67 to 2.93 Å), 7.8 Sr–Pt (2.94 to 3.54 Å) and 6.0 In–In (3.16 to 3.17 Å) bonds per nm², for the two new faces together.", "The slab's two sides differ, so its energy and stress are their means, and any pair of numbers is in the order of the terminations.", "The slab is bare and stoichiometric. A learned potential (PET-OMat) chose its cut and starting positions, from which r²SCAN relaxed it, with its middle held. A reconstruction may have been missed, and no other thickness was tried.", "The values leave out spin–orbit coupling."], "values": {"mean_surface_energy_J_per_m2": 0.95, "work_function_eV": [3.39, 3.5], "mean_tensile_surface_stress_averaged_over_directions_N_per_m": 0.7, "outer_atoms_move_out_from_slab_middle_A": [{"In": -0.12}, {"In": -0.16}]}, "structure": {"cell": {"a": 14.725, "c": 4.544}, "sites": [["Sr", "2c", "1/3", "2/3", 0], ["Sr", "3f", 0.4482, 0, 0], ["Sr", "3g", 0.8131, 0, 0.5], ["Pt", "3f", 0.1815, 0, 0], ["Pt", "3f", 0.6476, 0, 0], ["Pt", "6k", 0.1698, 0.4823, 0.5], ["In", "1a", 0, 0, 0], ["In", "3g", 0.2772, 0, 0.5], ["In", "6j", 0.1839, 0.3793, 0], ["In", "6k", 0.1245, 0.645, 0.5]], "relaxed_in": "r²SCAN", "starting_structure": "a calculated one from the Materials Project", "slab": {"atoms": 72, "thickness_A": 14.7, "surface_cell": {"a": 4.54, "b": 25.51, "gamma": 90.0}}}, "ground_state": {"method": "r²SCAN", "program": "dft", "energy_above_hull_meV_per_atom": 0, "magnetic_order": "none"}, "notes_on_the_results": {"notes": ["Another cut of this face gives 0.9 J/m², as the mean of its two sides."]}, "run_times": {"this_property": ["The learned potential PET-OMat, first guess at the structure, which DFT may not use (36 atoms): 9 s on 4 vCPUs (Intel Xeon).", "The learned potential PET-OMat, screening and relaxations of candidate slabs, 4 runs (at most 112 atoms): from 58 s (1 face) to 3.9 min (7 faces) on 16 vCPUs, summing to 7.3 min.", "r²SCAN relaxation in a fixed cell (36 atoms, 24 k-points, cell with vacuum, 5 steps): 3.2 min on 4 vCPUs (Intel Xeon 6975P-C).", "r²SCAN relaxation in a fixed cell, 4 runs (cell with vacuum): from 4.6 min (72 atoms, 16 k-points, 5 steps) to 11 min (108 atoms, 8 k-points, 5 steps) on 16 vCPUs (Intel Xeon), summing to 31 min.", "r²SCAN single point, 3 runs (36 atoms): from 2.5 min (48 k-points, cell with vacuum) to 6.7 min (336 k-points) on 4 vCPUs, summing to 12 min.", "r²SCAN single point (36 atoms, 288 k-points): 9 s on one H100 GPU.", "r²SCAN single point, 4 runs (cell with vacuum): from 5.0 min (72 atoms, 36 k-points) to 17 min (108 atoms, 24 k-points) on 16 vCPUs (Intel Xeon), summing to 41 min.", "Together these used 22 vCPU-hours and 9 s of an H100.", "These runs were for 5 cuts of its faces together."]}}